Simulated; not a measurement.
{"formula": "La2YCu", "space_group": "P4mm", "property": "orbital make-up of the electronic states", "method": {"name": "r²SCAN, with Löwdin's projections of the states", "program": "our DFT code", "known_error": "In our tests on 61 crystals, our DFT code and VASP agreed within 0.05 eV on a centre and 1 point on a share nine times in ten, but another choice of orbitals often changes a share by 10 to 60% of itself, and typically moves a centre by 0.1 eV, or by 0.3 for an early metal's d and 0.7 for a metal's p."}, "notes": ["Our DFT code projects the states on free atoms' orbitals, made orthogonal by Löwdin's method, and our own script averages over energy, so counts and shares are approximate."], "caution": "The crystal's structure or ground state is in some doubt; see the notes after the results.", "values": {"filled_shells": null, "shares_at_the_fermi_level_percent": null}, "structure": {"cell": {"a": 3.627, "c": 8.912}, "sites": [["La", "1a", 0, 0, 0], ["La", "1b", 0.5, 0.5, 0.312], ["Y", "1a", 0, 0, 0.6104], ["Cu", "1b", 0.5, 0.5, 0.782]], "relaxed_in": "r²SCAN", "starting_structure": "a calculated one from the Alexandria database"}, "ground_state": {"method": "r²SCAN", "program": "our DFT code", "energy_above_hull_meV_per_atom": 55, "magnetic_order": "antiferromagnetic"}, "notes_on_the_results": {"notes": ["A run for this analysis departs from the ground state's: a moment differs by 0.27 μB. So one of the two isn't converged, or they are in different states. For that reason its figures, which follow, don't count as the crystal's values. Filled states per atom, of the shells that this analysis covers, with their centre, and in brackets their mean energies around the 10% and the 90% mark: La 5d, 2.4 electrons at −0.99 eV (−2.81 to −0.19); La 4f, 0.1 electrons at −0.70 eV (−2.57 to −0.08); Y 4d, 2.0 electrons at −1.40 eV (−3.43 to −0.21); Cu 3d, 9.7 electrons at −3.02 eV (−3.25 to −2.64). Energies are from the Fermi level, and states are counted down to −12 eV, or −17 for La 5d and Y 4d. A shell may have gaps between its marks, and a little weight in a distant band can pull either one far out. The d shells of La and Y are wide enough to take in part of their neighbours' states, so their counts can be too high. The f shell of La is empty in the free atom, so what is counted in it is mixed in from other states, and depends much on the projection.", "A run for this analysis departs from the ground state's: a moment differs by 0.27 μB. So one of the two isn't converged, or they are in different states. For that reason its figures, which follow, don't count as the crystal's values. States at the Fermi level, per eV and per atom of each element: La 5d 1.023, La 4f 0.113, Y 4d 0.859 and Cu 3d 0.103. So the states there are 56% La 5d, 6% La 4f, 23% Y 4d, 3% Cu 3d and 12% in other orbitals. The d shells of La and Y are wide enough to take in part of their neighbours' states, so their shares can be too high. The f shell of La is empty in the free atom, so its share depends much on the projection. All the states, of both spins, per eV and atom: 0.916 at the Fermi level. Below it they average 1.139 over 0.3 eV and 1.079 over 1.5 eV, and above it 1.443 and 1.246. Within 1.5 eV of the Fermi level, and averaged over about 0.1 eV, that density is highest (1.62) at +1.15 eV. It is lowest (0.83) at +0.55 eV.", "The remaining notes are on the crystal's structure and ground state.", "Only some starts reach its moments, and DFT often gives such a metal moments that the real one lacks, so this one's may not be real.", "Against the structure on which the magnetic orders were first compared, the lowest one's relaxation strains the crystal by up to 2.6% and shifts atoms by up to 0.08 Å."]}, "run_times": {"this_property": ["Our DFT code, r²SCAN single point with density of states, 4 runs (8 atoms, 1,296-point k-mesh for the density of states, spin-polarised): from 90 s (300 k-points) to 2.8 min (675 k-points) on 16 vCPUs (AMD EPYC), summing to 9.3 min."]}}